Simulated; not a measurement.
{"what": "the Mg 2p and O 1s XPS lines at a defect", "defect": "Mg in place of Hf", "place": "3.2 Å from the electrode's outer plane at interface 1, in the monoclinic HfO₂", "stack": "monoclinic HfO₂(010) between Mo(110) electrodes with 5.6 more O per nm²", "series": ["XPS lines: Impurities in place of the oxide's cation at interface 1, in a stack of monoclinic HfO₂(010) between Mo(110) electrodes with 5.6 more O per nm², by the element", "XPS lines: Mg in place of the oxide's cation at the interface, for monoclinic HfO₂ between electrodes, by the electrode"], "model": "The clean cell has 255 atoms and an area of 107 Å², with sides of 10.6 and 10.2 Å. It repeats the electrode and the oxide with no vacuum, so it's a shorted capacitor with two interfaces, whose outer planes of metal are 21.5 Å apart. The electrode is 5 atomic planes of bcc Mo(110). It's strained by +2.5% and −1.0% in the plane, to fit the oxide, which has r²SCAN's lattice. The oxide has 6 O atoms beyond its formula for each interface. From interface 1 to 2, its planes of 8 cations have 14, 16, 16, 16, 16, 16, 16 and 14 O atoms before, between and after them. The learned potential PET-MAD annealed its faces from 2200 K, with springs that kept the electrode whole and the layers from mixing. r²SCAN took the lowest of 3 such stacks, tried 14 local disturbances on it (none of the last round lowered it by over 0.06 eV), and relaxed its atoms and period. It is one model, and a real interface has many structures.", "method": "XPS binding energies by ΔSCF in VASP 6.6.1, with plane waves to 420 eV and PAW potentials, in the meta-GGA r²SCAN, the meta-GGA LAK and the GGA PBEsol, each self-consistent. A binding energy is the total energy with one core electron taken from one atom, less the ground state's, with the atoms held. The valence electrons relax about the hole. The hole is spherical and has no spin, and the other core electrons are frozen, so there are no multiplets, spin–orbit splittings, satellites or widths. The structures were relaxed beforehand in our DFT code's r²SCAN. The runs have the one k-point (¼, ¼, 0), 0.2 eV of Gaussian smearing and no spin. The electron goes to the Fermi level, so the cell stays neutral. The hole's periodic images are removed by this study's own model of a Gaussian charge between grounded plates, with the oxide's calculated optical permittivity. The metal's electrons screen the hole, partly on its own atom, whose gain is counted in the bands within about 1 eV of the Fermi level. Holes are made only in the metal and within about 5.5 Å of it, since in so small a cell a further one and its images can pull the oxide's conduction band down to the Fermi level. The defect has the lowest form that a search found near its site, from starts that were built by rule or proposed by learned potentials. It's named as it was built, and its bonds show what it became. Only a few of the added and near atoms have a hole. Most near ones were picked for a bond to an added atom or for the largest change of their potential in our DFT code, so they aren't typical. The Fermi level sets its charge. Its own images are removed by that model too, with the static permittivity and a charge that is fitted to the far atoms' levels. The PAW files are Hf_sv_GW, Mg_GW, Mo_sv and O. Where mixing didn't settle, a run went on by direct minimisation, and any error from FEXCP is that first try's.", "known_errors": "Against measurements, this study's HSE06 values (r²SCAN's at metals) were off on average by 0.32 eV (28.4%) in 55 shifts of atoms at interfaces or defects (with the right sign in 50 of the 51 of 0.3 eV or more), 0.33 eV (12.1%) in 16 shifts between layers (with the right sign in 16 of the 16 of 0.3 eV or more) and 0.42 eV (42% of a typical shift of 1 eV) in 38 lines counted from another element's or from a metal's Fermi level. Our marks are 25% with nine right signs in ten for each of the first two groups, and 0.5 eV for the third. By those, the first misses. Without GeO₂'s values, whose miss led us to change Ge's PAW file, the first group was 0.29 eV (26.6%) off, and the first misses. 49 more measured values have no calculated one. A measured peak's assignment to a bonding is itself often inferred, and some were measured on another shell, as Ga's and Ge's 3d. Of the shifts in the first two groups, O's 12 were 0.50 eV (32.1%) off. As a test of the frozen core, HSE06's shifts between gas molecules were set against all-electron ΔSCF in PySCF: Mg 2p was, in one shift, 0.18 eV (11%) too large; O 1s was, on average over 15 shifts, 0.02 eV (1%) off. The oxide's binding energies include this model's interface dipole, and are probably too high: against 18 measurements, such stacks' barriers for electrons in our DFT code's HSE06 were 0.8 eV off on average (25%) with oxidised interfaces and 1.3 eV (42%) with stoichiometric ones, mostly too low. In r²SCAN, in two stacks on Ru, a 4 × 4 mesh of k-points lowered the metal's line by 0.12 to 0.13 eV, which can be most of a metal atom's shift, and six of the oxide's by up to 0.06 eV (6% of a shift of 1 eV). In four stacks, twice the area moved eight of the oxide's lines by −0.07 to +0.12 eV. It raised most those whose hole draws part of an electron into the oxide, as happens where the barrier is low. ", "conventions": "A shift is positive where the binding energy is higher, and counts from a layer's mean line in the clean stack: O 1s from that of the monoclinic HfO₂(010). A mean line is that of the layer's regular inner atoms, with their mean initial state and the mean screening of up to three of them. In the oxide they are those 3 to 5.5 Å from the metal, which screens them more than it would a thick film, and so unevenly that this zero is uncertain by a few tenths of an eV. A shift's initial-state part is that of the core's Kohn–Sham level in the ground state, and its final-state part is the rest, which comes from how the hole is screened. Each binding energy is calculated as a difference from the same line in a gas, and put on an absolute scale by the measured Mg 2p at 57.64 eV in Mg (as given in de Jesus Oliveira Araújo, J. Mol. Model., 32, 408, 2026) and O 1s at 539.9 eV in H₂O (as given in Huang, J. Chem. Theory Comput., 20, 7990, 2024). A shift uses no measured value. Bader charges are our DFT code's, in r²SCAN, without the hole. Atoms keep their numbers in the clean stack. A depth counts from the plane that divides two layers, which an interface's own atoms can lie on either side of. Added atoms follow the last. A change is an atom's binding energy with the defect, less its own in the clean stack. Places in Å count from the defect's centre, with z across the layers.", "mean_lines_of_the_clean_stack": [{"line": "O 1s", "layer": "monoclinic HfO₂(010)", "inner_atoms": 32, "of_which_a_hole_counts_in_the_mean": 3, "shift_eV": "the zero", "O 1s binding energy from the Fermi level, eV": {"r²SCAN": 531.07, "LAK": 531.02, "PBEsol": 531.17}, "standard_deviation_of_their_initial_state_shifts_in_PBEsol_eV": 0.3, "part of the line that is screening by the other layers, in the continuum model, eV": -0.29}], "the_same_atoms_in_the_clean_stack": [{"atom": "O101", "place": "4.4 Å into the monoclinic HfO₂(010) from the electrode's outer plane at interface 1", "bonds_angstrom": {"Hf113": 2.112, "Hf91": 2.154, "Hf111": 2.217, "Hf85": 2.223}, "bader_charge": -1.38, "O 1s shift, eV": {"r²SCAN": 0.3, "LAK": 0.29, "PBEsol": 0.3}, "parts_of_PBEsol's_shift_eV": {"initial_state": 0.21, "final_state": 0.09}, "O 1s binding energy from the Fermi level, eV": {"r²SCAN": 531.37, "LAK": 531.31, "PBEsol": 531.47}, "its_gain_of_electrons_with_the_hole_in_r²SCAN": 0.0}, {"atom": "O107", "place": "4.6 Å into the monoclinic HfO₂(010) from the electrode's outer plane at interface 1", "bonds_angstrom": {"Hf115": 2.064, "Hf91": 2.082, "Hf110": 2.124}, "bond_angles_degrees": [106, 108, 144], "bader_charge": -1.36, "O 1s shift, eV": {"r²SCAN": -0.24, "LAK": -0.23, "PBEsol": -0.25}, "parts_of_PBEsol's_shift_eV": {"initial_state": -0.33, "final_state": 0.08}, "O 1s binding energy from the Fermi level, eV": {"r²SCAN": 530.83, "LAK": 530.8, "PBEsol": 530.92}, "its_gain_of_electrons_with_the_hole_in_r²SCAN": 0.0}], "with_the_defect": [{"place": "3.2 Å into the monoclinic HfO₂(010) from the electrode's outer plane at interface 1", "new_bonds_angstrom": {"O79–Mg256": 2.05, "O83–Mg256": 2.21, "O95–Mg256": 2.09, "O97–Mg256": 2.49, "O101–Mg256": 2.28, "O107–Mg256": 2.06, "O247–Mg256": 2.02}, "atoms_with_a_hole": [{"atom": "Mg256", "which": "added", "place": "3.2 Å into the monoclinic HfO₂(010) from the electrode's outer plane at interface 1", "bonds_angstrom": {"O247": 2.02, "O79": 2.052, "O107": 2.062, "O95": 2.093, "O83": 2.215, "O101": 2.277, "O97": 2.485}, "bader_charge": 1.77, "Mg 2p binding energy from the Fermi level, eV": {"r²SCAN": 49.84, "LAK": 50.14, "PBEsol": 49.61}, "its_gain_of_electrons_with_the_hole_in_r²SCAN": 0.02}, {"atom": "O101", "which": "bonded to the added Mg", "place": "4.4 Å into the monoclinic HfO₂(010) from the electrode's outer plane at interface 1", "bonds_angstrom": {"Hf113": 2.058, "Hf85": 2.122, "Hf111": 2.17, "Mg256": 2.277}, "bader_charge": -1.39, "O 1s shift, eV": {"r²SCAN": -0.36, "LAK": -0.38, "PBEsol": -0.32}, "parts_of_PBEsol's_shift_eV": {"initial_state": -0.48, "final_state": 0.16}, "O 1s binding energy from the Fermi level, eV": {"r²SCAN": 530.71, "LAK": 530.64, "PBEsol": 530.85}, "its_gain_of_electrons_with_the_hole_in_r²SCAN": 0.0, "change_eV": {"r²SCAN": -0.66, "LAK": -0.66, "PBEsol": -0.62}, "parts_of_PBEsol's_change_eV": {"initial_state": -0.69, "final_state": 0.07}}, {"atom": "O107", "which": "bonded to the added Mg", "place": "4.5 Å into the monoclinic HfO₂(010) from the electrode's outer plane at interface 1", "bonds_angstrom": {"Hf115": 2.024, "Hf110": 2.059, "Mg256": 2.062}, "bond_angles_degrees": [106, 111, 141], "bader_charge": -1.39, "O 1s shift, eV": {"r²SCAN": -0.77, "LAK": -0.75, "PBEsol": -0.74}, "parts_of_PBEsol's_shift_eV": {"initial_state": -0.94, "final_state": 0.2}, "O 1s binding energy from the Fermi level, eV": {"r²SCAN": 530.3, "LAK": 530.27, "PBEsol": 530.43}, "its_gain_of_electrons_with_the_hole_in_r²SCAN": 0.0, "change_eV": {"r²SCAN": -0.53, "LAK": -0.53, "PBEsol": -0.49}, "parts_of_PBEsol's_change_eV": {"initial_state": -0.6, "final_state": 0.11}}], "near_atoms_angstrom": {"Mg256": [0.0, 0.0, 0.0], "O247": [1.38, -0.75, -1.27], "O79": [-1.34, -0.94, -1.23], "O107": [-1.06, 1.09, 1.39], "O95": [1.6, 1.09, 0.79], "O83": [0.23, 1.63, -1.49], "O101": [1.25, -1.46, 1.23], "O97": [-1.53, -1.51, 1.24], "Hf87": [1.67, 2.66, -0.36], "Hf85": [2.4, -2.24, -0.37], "Hf111": [2.58, -0.02, 2.14], "Hf110": [-2.63, -0.01, 2.14], "Hf113": [-0.08, -2.23, 2.6], "Hf84": [-2.68, -2.19, -0.38], "Mo61": [1.23, -0.74, -3.17], "O248": [0.68, -3.35, -1.04], "Mo65": [-1.04, 1.46, -3.1]}, "PBEsol's initial-state changes of the near atoms' lines, with no hole, eV": {"O247 1s": -0.32, "O79 1s": -0.42, "O107 1s": -0.6, "O95 1s": -0.47, "O83 1s": -0.22, "O101 1s": -0.69, "O97 1s": -0.6, "Hf87 4f": -0.24, "Hf85 4f": -0.19, "Hf111 4f": -0.26, "Hf110 4f": -0.33, "Hf113 4f": -0.28, "Hf84 4f": -0.23, "Mo61 3d": 0.11, "O248 1s": -0.12, "Mo65 3d": 0.06}}], "agreement_of_the_functionals_on_the_changes": {"margin": 0.1, "all methods": {"on_each_atom's_sign": {"agree": 2, "disagree": 0}, "on_each_pair's_order": {"agree": 1, "disagree": 0}}, "LAK against r²SCAN": {"on_each_atom's_sign": {"agree": 2, "disagree": 0}, "on_each_pair's_order": {"agree": 1, "disagree": 0}, "mean_difference": 0.0, "mean_absolute_difference_as_percent_of_the_mean_size": 0.0, "mean_absolute_difference_in_changes_between_atoms_as_percent_of_their_mean_size": 0.0}, "PBEsol against r²SCAN": {"on_each_atom's_sign": {"agree": 2, "disagree": 0}, "on_each_pair's_order": {"agree": 1, "disagree": 0}, "mean_difference": 0.04, "mean_absolute_difference_as_percent_of_the_mean_size": 6.7, "mean_absolute_difference_in_changes_between_atoms_as_percent_of_their_mean_size": 0.0}}, "median minutes for one hole on 32 CPUs, with each functional starting from the last one's orbitals": {"PBEsol": 17.5, "r²SCAN": 9.6, "LAK": 10.9}, "run_times": ["single points of the ground state in VASP, in PBEsol, then r²SCAN, then LAK, 2 runs (255 atoms): 1,437 to 2,354 s each on 32 vCPUs (AMD EPYC).", "single points with a core hole in VASP, in PBEsol, then r²SCAN, then LAK, 8 runs (255 atoms): 1,213 to 5,150 s each on 32 vCPUs (AMD EPYC, Intel Xeon)."]}